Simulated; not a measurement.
{"formula": "C16H13BrFN3O2S", "space_group": "P-1", "property": "refractive index and optical absorption", "method": {"name": "r²SCAN+rVV10 by independent particles, moved to HSE06's gap, without excitons, local fields, phonons or spin–orbit coupling", "program": "dft", "known_error": "In our tests on three crystals of molecules or rare-gas atoms the refractive index was 6 to 9% too high, partly because their relaxed cells are denser than the measured ones."}, "notes": ["Local fields, which are strong in a molecule or a molecular ion, would lower the index most along its bonds, and can halve the birefringence, though they hardly changed a carbonate's.", "The onsets rest on HSE06's gap, which is too narrow in such crystals, and leave out excitons, which lower a real edge and so take back much of that error, or reverse it. In our two tests, that gap lay 0.3 and 0.4 eV above the measured edge of absorption.", "Coordinates of k are in the reciprocal axes of the conventional cell.", "The remaining notes are on the crystal's structure and ground state.", "In a crystal of molecules, the gap in r²SCAN+rVV10 was typically 35 to 45% narrower than by G₀W₀ in our tests."], "values": {"refractive_index_at_long_wavelengths": 1.86, "electronic_permittivity": 3.53, "refractive_index_at_589_nm": 1.99, "refractive_index_at_589_nm_by_polarisation": {"at 33° from a": 1.55, "at 30° from b": 1.94, "at 31° from c": 2.48}, "birefringence_at_long_wavelengths": 0.643, "birefringence_at_589_nm": 0.924, "abbe_number": 6.2, "onset_of_direct_absorption_at_1_per_μm_eV": 2.99, "onset_above_band_gap_eV": 0.05, "onset_of_direct_absorption_at_10_per_μm_eV": 3.03, "direct_absorption_at_589_nm_per_μm": 0, "efficiency_of_an_ideal_solar_cell_0.5_μm_thick_by_direct_absorption_percent": 4.6}, "structure": {"cell": {"a": 7.508, "b": 8.956, "c": 13.448, "alpha": 104.37, "beta": 89.67, "gamma": 113.17}, "sites": [["C", "2i", 0.0038, 0.3109, 0.2435], ["C", "2i", 0.0345, 0.5992, 0.2789], ["C", "2i", 0.0459, 0.4318, 0.8205], ["C", "2i", 0.0617, 0.472, 0.3116], ["C", "2i", 0.0783, 0.722, 0.8556], ["C", "2i", 0.1005, 0.5923, 0.8854], ["C", "2i", 0.151, 0.5131, 0.4152], ["C", "2i", 0.3323, 0.2115, 0.515], ["C", "2i", 0.3464, 0.3783, 0.5812], ["C", "2i", 0.3975, 0.4493, 0.1071], ["C", "2i", 0.4329, 0.3424, 0.1557], ["C", "2i", 0.4336, 0.4338, 0.6878], ["C", "2i", 0.4478, 0.6156, 0.161], ["C", "2i", 0.4708, 0.3238, 0.7361], ["C", "2i", 0.4775, 0.0486, 0.7347], ["C", "2i", 0.4832, 0.6013, 0.7441], ["H", "2i", 0.0246, 0.213, 0.2695], ["H", "2i", 0.0755, 0.7227, 0.3325], ["H", "2i", 0.0685, 0.3353, 0.8471], ["H", "2i", 0.1234, 0.8451, 0.9099], ["H", "2i", 0.1756, 0.6361, 0.4666], ["H", "2i", 0.2254, 0.1663, 0.4481], ["H", "2i", 0.3307, 0.4042, 0.0283], ["H", "2i", 0.3672, 0.8955, 0.2397], ["H", "2i", 0.3946, 0.0303, 0.801], ["H", "2i", 0.4193, 0.6975, 0.1224], ["H", "2i", 0.4741, 0.2175, 0.491], ["H", "2i", 0.4413, 0.9269, 0.6794], ["H", "2i", 0.4538, 0.6833, 0.706], ["O", "2i", 0.0717, 0.0524, 0.6243], ["O", "2i", 0.2699, 0.9078, 0.5312], ["N", "2i", 0.2039, 0.41, 0.4463], ["N", "2i", 0.2852, 0.4746, 0.5472], ["N", "2i", 0.434, 0.1569, 0.6825], ["S", "2i", 0.2545, 0.0612, 0.5861], ["Br", "2i", 0.3615, 0.1133, 0.0814], ["F", "2i", 0.1813, 0.6253, 0.9821]], "relaxed_in": "r²SCAN+rVV10", "starting_structure": "a measured one from the Crystallography Open Database"}, "ground_state": {"method": "r²SCAN+rVV10", "program": "dft", "energy_above_hull_meV_per_atom": 343, "magnetic_order": "none"}, "notes_on_the_results": {"notes": ["Every transition is moved up by 0.70 eV, which makes the least direct gap 2.99 eV, as in HSE06. The band gap in HSE06 is 2.94 eV, and without phonons nothing is absorbed between the two.", "The transition across r²SCAN+rVV10's least direct gap, at a point near k = (0.27, 0.29, 0.06), is weak: its Kane energy 2|p|²/m is 0.57 eV, as a mean over polarisations. The first transition at that point whose mean Kane energy is 1 eV or more lies 2.34 eV higher. But absorption is strong just above that gap, so the transition across the least direct gap doesn't describe the edge.", "Some polarisation reaches 1 per μm at 2.99 eV, and each has done so by 3.69 eV. But they don't all reach it at once until 4.40 eV.", "Up to 10 eV, the mean ε₂, smoothed by 0.1 eV, has 6 peaks, of which the lowest in energy and the most prominent are 7.5 at 3.2 eV, 2.4 at 3.8 eV, 2.6 at 6.1 eV and 1.9 at 9.2 eV.", "The mean indices, the absorption, its onsets and the efficiency are from n and k averaged over the three principal polarisations, whose permittivities are the eigenvalues of the complex tensor. The electronic permittivity is the mean of those eigenvalues in the static limit, and so needn't be the mean index squared.", "Sunlight (AM1.5G) offers 2.2 mA/cm² above the band gap of 2.94 eV, of which a film 500 nm thick on a mirror, with no reflection at its front, absorbs 1.9 by direct transitions. With only the radiative loss of a perfect absorber with that gap, a film's efficiency would be 4.6%.", "At photon energies where a polarisation has a negative ε₁ and an ε₂ under 0.05, it reflects light and hardly absorbs it, so its k counts as zero in the absorption, the onsets and the efficiency.", "The remaining notes are on the crystal's structure and ground state.", "Its volume ends 5% smaller than in the measured structure from which it began. The calculation leaves out thermal and zero-point expansion."]}, "run_times": {"this_property": ["HSE06 single point with band energies (74 atoms, 12 k-points, bands at 7 k-points): 41 s on 32 vCPUs (AMD EPYC).", "r²SCAN+rVV10 single point with independent-particle optics (74 atoms, 24 k-points, 12-point k-mesh for the optics, 311 bands, k·p interpolation between the k-points): 63 s on 16 vCPUs (Intel Xeon).", "r²SCAN+rVV10 single point with independent-particle optics (74 atoms, 24 k-points, 1 k-point for the optics, 98 empty bands): 50 s on 16 vCPUs (Intel Xeon).", "Together these used 52 vCPU-minutes."]}}